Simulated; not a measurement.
{"formula": "Pd2PtCu", "space_group": "Cmmm", "property": "orbital make-up of the electronic states", "method": {"name": "r²SCAN, with Löwdin's projections of the states", "program": "our DFT code", "known_error": "In our tests on 61 crystals, our DFT code and VASP agreed within 0.05 eV on a centre and 1 point on a share nine times in ten, but another choice of orbitals often changes a share by 10 to 60% of itself, and typically moves a centre by 0.1 eV, or by 0.3 for an early metal's d and 0.7 for a metal's p."}, "notes": ["Our DFT code projects the states on free atoms' orbitals, made orthogonal by Löwdin's method, and our own script averages over energy, so counts and shares are approximate.", "A shell's centre is the mean energy of the middle 80% of its filled states, over all its element's atoms, and its marks are the means around their 10% and 90% points. Its count includes its share of the bonds, so a formally empty shell has one too.", "Energies are from the Fermi level, and states are counted down to −12 eV. A shell may have gaps between its marks, so its centre is a mean and needn't be a level. Weight in a distant band can pull a mark far out, and the centre too.", "Densities of states are of both spins, and are converged to about 5%, except beside narrow peaks and in dips. Those at the Fermi level are averaged over about 0.1 eV, so beside a steep edge they take in its tail.", "The rest of the states lies in shells that aren't named, such as most elements' outer s, or in no orbital, as between the atoms. Most metals' empty p shells aren't projected on, so their neighbours' counts and shares take in part of that weight.", "These states are calculated without spin–orbit coupling, which would split Pt 5d."], "values": {"filled_shells": {"Pd 4d": {"electrons_per_atom": 9.3, "centre_eV": -2.76, "lower_mark_eV": -5.1, "upper_mark_eV": -0.6}, "Pt 5d": {"electrons_per_atom": 9.0, "centre_eV": -3.26, "lower_mark_eV": -5.5, "upper_mark_eV": -0.6}, "Cu 3d": {"electrons_per_atom": 9.8, "centre_eV": -1.88, "lower_mark_eV": -3.5, "upper_mark_eV": -0.7}}, "states_at_the_fermi_level_per_eV_per_atom": 0.97, "mean_states_per_eV_per_atom_in_ranges_from_the_fermi_level": {"−1.5 to 0 eV": 1.79, "−0.3 to 0 eV": 1.12, "0 to 0.3 eV": 0.81, "0 to 1.5 eV": 0.39}, "shares_at_the_fermi_level_percent": {"Pd 4d": 56, "Pt 5d": 31, "Cu 3d": 5, "the rest": 8}, "states_at_the_fermi_level_per_eV_per_atom_of_its_element": {"Pd 4d": 1.08, "Pt 5d": 1.2, "Cu 3d": 0.19}}, "structure": {"cell": {"a": 5.401, "b": 7.736, "c": 2.729}, "sites": [["Pd", "4e", 0.25, 0.25, 0], ["Pt", "2c", 0.5, 0, 0.5], ["Cu", "2d", 0, 0, 0.5]], "relaxed_in": "r²SCAN", "starting_structure": "a calculated one from the Alexandria database"}, "ground_state": {"method": "r²SCAN", "program": "our DFT code", "energy_above_hull_meV_per_atom": 0, "magnetic_order": "none"}, "notes_on_the_results": {"notes": ["Within 1.5 eV of the Fermi level the density of states, per eV and atom and averaged over about 0.1 eV, is highest (2.38) at the lower end of that range. Within 1.5 eV of the Fermi level it is lowest (0.26) at +0.75 eV."]}, "run_times": {"this_property": ["Our DFT code, r²SCAN single point with density of states (4 atoms, 832 k-points, 5,400-point k-mesh for the density of states): 45 s on 4 vCPUs (AMD EPYC)."]}}